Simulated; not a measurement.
{"formula": "Na2Al2SnO6", "space_group": "P-31m", "property": "refractive index and optical absorption", "method": {"name": "r²SCAN by independent particles, moved to HSE06's gap, without excitons, local fields, phonons or spin–orbit coupling", "program": "dft", "known_error": "In our tests on 54 crystals with direct gaps over 1.2 eV, it missed the refractive index measured below the gap by 3% on average, while Abbe numbers were about a quarter too high, and absorption near the edge was often only half the measured."}, "notes": ["The remaining notes are on the crystal's structure and ground state.", "The gap in r²SCAN is typically 20 to 30% too narrow, by our tests."], "structure": {"cell": {"a": 5.076, "c": 5.594}, "sites": [["Na", "2c", "1/3", "2/3", 0], ["Al", "2d", "1/3", "2/3", 0.5], ["Sn", "1b", 0, 0, 0.5], ["O", "6k", 0.3549, 0, 0.3172]], "relaxed_in": "r²SCAN", "starting_structure": "a calculated one from the Alexandria database"}, "values": {"refractive_index_at_long_wavelengths": 1.68, "electronic_permittivity": 2.82, "refractive_index_at_589_nm": 1.7, "refractive_index_at_589_nm_by_polarisation": {"across c": 1.72, "along c": 1.65}, "birefringence_at_long_wavelengths": 0.061, "birefringence_at_589_nm": 0.065, "abbe_number": 54, "onset_of_direct_absorption_at_1_per_μm_eV": 5.82, "onset_above_band_gap_eV": 0.15, "onset_of_direct_absorption_at_10_per_μm_eV": 6.19, "direct_absorption_at_589_nm_per_μm": 0, "efficiency_of_an_ideal_solar_cell_0.5_μm_thick_by_direct_absorption_percent": 0.0}, "ground_state": {"method": "r²SCAN", "program": "dft", "energy_above_hull_meV_per_atom": 57, "magnetic_order": "none"}, "notes_on_the_results": {"notes": ["Every transition is moved up by 1.01 eV, which makes the least direct gap 5.82 eV, as in HSE06. The band gap in HSE06 is 5.67 eV, and without phonons nothing is absorbed between the two.", "The transition across r²SCAN's least direct gap, at Γ, is allowed: its Kane energy 2|p|²/m is 5.55 eV, as a mean over polarisations (8.3 across c and 0.00 along c). That is summed over the 2 transitions within about 0.03 eV of the lowest.", "Some polarisation reaches 1 per μm at 5.82 eV, and at 5.91 eV all of them do, a spread of 0.09 eV. By axis, it is first reached at 5.82 eV across c and 5.91 eV along c.", "Up to 13 eV, the mean ε₂, smoothed by 0.1 eV, has peaks of 1.5 at 7.6 eV, 3.0 at 9.6 eV and 3.1 at 11.6 eV.", "The onsets share the error of HSE06's gap. In our tests on crystals other than halides to which it gave 4 to 6 eV, HSE06 missed 14 measured band gaps by 0.4 eV on average, nearly always too narrow, and 28 edges of absorption by as much, either way."]}, "run_times": {"this_property": ["HSE06 single point with band energies (11 atoms, 4×4×4 k-mesh, bands at 1 k-point): 8 s on 16 vCPUs (AMD EPYC).", "r²SCAN single point with independent-particle optics (11 atoms, 150 k-points, 75-point k-mesh for the optics, 67 bands, k·p interpolation between the k-points): 43 s on 4 vCPUs (Intel Xeon).", "r²SCAN single point with independent-particle optics (11 atoms, 150 k-points, 1 k-point for the optics, 20 empty bands): 13 s on 4 vCPUs (Intel Xeon).", "Together these used 5.9 vCPU-minutes."]}}